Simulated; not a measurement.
{"formula": "Cs2W3O9(TeO3)", "space_group": "P6_3", "property": "relaxed structure and ground state", "method": {"name": "BEEF-vdW", "program": "VASP 6.6.1", "in_general": "The crystal is relaxed with density functional theory in VASP, a plane-wave PAW code, using BEEF-vdW, a nonlocal van der Waals functional that was trained on molecules, solids and surfaces, with spin. DFT starts from a learned potential's guess (PET-MAD or PET-OMat) where that lies near the starting structure, and from the starting structure too where the guess goes far. A few collinear magnetic orders are tried wherever a moment survives, and the relaxation keeps the starting symmetry unless such an order lowers it. All this is at 0 K, for perfectly ordered crystals, without zero-point energy, spin–orbit coupling or a Hubbard U. VASP gives the energies, forces and stresses, and our own optimiser moves the atoms and the cell, with the stress corrected for the finite cutoff."}, "values": {"volume_Å3_per_atom": 17.36, "density_g_per_cm3": 6.04, "formation_energy_eV_per_atom": -2.053, "band_gap_eV": 2.94, "least_direct_gap_eV": 2.96, "magnetic_order": "none"}, "structure": {"cell": {"a": 7.434, "c": 13.055}, "sites": [["Cs", "2b", "1/3", "2/3", 0], ["Cs", "2b", "1/3", "2/3", 0.3637], ["W", "6c", 0.1451, 0.3377, 0.6712], ["Te", "2a", 0, 0, 0.4426], ["O", "6c", 0.09, 0.5473, 0.637], ["O", "6c", 0.1223, 0.2475, 0.1777], ["O", "6c", 0.1276, 0.8643, 0.51], ["O", "6c", 0.1911, 0.3824, 0.8032]], "relaxed_in": "BEEF-vdW", "starting_structure": "a measured one from the Crystallography Open Database", "before_relaxation": {"space_group": "P6_3", "cell": {"a": 7.328, "c": 12.408}, "sites": [["Cs", "2b", "1/3", "2/3", 0], ["Cs", "2b", "1/3", "2/3", 0.3569], ["W", "6c", 0.1459, 0.3387, 0.6635], ["Te", "2a", 0, 0, 0.4269], ["O", "6c", 0.0883, 0.5483, 0.6253], ["O", "6c", 0.1226, 0.2493, 0.1731], ["O", "6c", 0.1284, 0.8664, 0.4988], ["O", "6c", 0.1942, 0.39, 0.8012]]}}, "measured": ["Measured at an unlisted temperature: a = 7.328 Å and c = 12.408 Å (Zhao et al., Crystal Growth & Design, 2015; COD 4513481). The relaxed volume is 8.3% larger. In the measured cell, the relaxed fractional coordinates put every atom within 0.11 Å of its measured place."], "notes_on_the_results": {"notes": ["Relaxed Cs₂W₃O₉(TeO₃): space group P6_3, 36 atoms in the primitive cell, 17.36 Å³ per atom, 6.04 g/cm³", "Neighbours: Cs1 has 15 O at 3.15 to 3.78 Å. Cs2 has 15 O (3 at 3.22 and 12 at 3.63 to 3.90 Å) [3 more O at 4.02 Å]. W has 6 O at 1.76 to 2.17 Å [WO₆ octahedron, uneven bonds, angles 80 to 100°]. Te has 3 O at 1.91 Å [TeO₃ trigonal pyramid]. O1 has 2 W at 1.85 and 2.07 Å (140° apart) and 1 Cs at 3.26 Å. O2 has 2 W at 1.84 and 2.07 Å (150° apart) and 2 Cs at 3.56 and 3.63 Å. O3 has 1 Te at 1.91 Å, 1 W at 2.17 Å (Te–O–W 130°) and 3 Cs (1 at 3.22, 1 at 3.72 and 1 at 3.78 Å). O4 has 1 W at 1.76 Å and 3 Cs (1 at 3.15 and 2 at 3.81 Å). The shortest W–W distance is 3.68 Å.", "Formation energy: −2.053 eV per atom, from bcc Cs (space group Im-3m), bcc W (space group Im-3m), trigonal Te (space group P3_121) and O₂ molecules.", "Magnetism: no moments survive from a start with parallel spins.", "Band gap (BEEF-vdW): 2.94 eV, indirect, from K to Γ. The least direct gap is 2.96 eV, at Γ."]}, "run_times": {"this_calculation": ["The learned potential PET-MAD, first guess at the structure, which DFT may not use (36 atoms): 14 s on 4 vCPUs (Intel Xeon).", "VASP, BEEF-vdW single point, 2 runs (36 atoms): 3.9 min (48 k-points) and 6.8 min (18 k-points, spin-polarised, light settings) on 32 vCPUs.", "The learned potential PET-OMat, finite-difference Hessian to precondition DFT's relaxation (36 atoms): 13 s on 4 vCPUs (Intel Xeon).", "VASP, BEEF-vdW relaxation (36 atoms, 18 k-points, 4 steps): 16 min on 32 vCPUs (AMD EPYC).", "VASP, BEEF-vdW single point with band energies (36 atoms, 18 k-points, bands at 32 k-points): 6.1 min on 32 vCPUs (Intel Xeon).", "Together these used 17 vCPU-hours."]}}